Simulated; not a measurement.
{"formula": "Ga5O7(OH)", "space_group": "P6_3mc", "property": "relaxed structure and formation energy", "method": {"name": "r²SCAN", "program": "dft", "known_error": "On oxides and halides in our tests, it missed measured formation enthalpies by 0.07 eV per atom and volumes by 1% on average. Its competing phases and elements may have used any of our builds. Put on one zero, their energies agreed within 0.13 meV per atom in nine of ten, but about one magnetic run in fifty ended in another state."}, "notes": ["A learned potential took the relaxation's first steps, and DFT finished it. No distortion of lower symmetry was looked for, except any that an order of spins or orbitals brings, so the crystal may be unstable against one.", "The hull is built from a list of measured and predicted phases of these elements, in the same method. Most of those were relaxed by a learned potential and then loosely by DFT, which in a few left the potential's cell as it was.", "A label such as Ga1 counts that element's sites, in the structure's order.", "The formation energy is relative to α-Ga, O₂ molecules and H₂ molecules.", "Our list of phases has no other structure of this formula, so none was compared.", "The gap in r²SCAN is typically 20 to 30% too narrow, by our tests."], "structure": {"cell": {"a": 5.824, "c": 9.063}, "sites": [["Ga", "2b", "1/3", "2/3", 0], ["Ga", "2b", "1/3", "2/3", 0.3829], ["Ga", "6c", 0.1661, 0.8339, 0.6795], ["O", "2a", 0, 0, 0.0579], ["O", "2b", "1/3", "2/3", 0.7912], ["O", "6c", 0.165, 0.835, 0.2826], ["O", "6c", 0.4849, 0.5151, 0.5433], ["H", "2a", 0, 0, 0.4502]], "relaxed_in": "r²SCAN", "before_relaxation": {"source": "a calculated one from the Materials Cloud three-dimensional crystals database, as copied in the data set Massive Atomic Diversity", "space_group": "P6_3mc", "cell": {"a": 5.838, "c": 9.049}, "sites": [["Ga", "2b", "1/3", "2/3", 0], ["Ga", "2b", "1/3", "2/3", 0.3813], ["Ga", "6c", 0.166, 0.834, 0.6783], ["O", "2a", 0, 0, 0.0561], ["O", "2b", "1/3", "2/3", 0.7906], ["O", "6c", 0.1644, 0.8356, 0.2826], ["O", "6c", 0.4846, 0.5154, 0.5423], ["H", "2a", 0, 0, 0.4462]]}}, "values": {"formation_energy_eV_per_atom": -1.973, "energy_above_hull_meV_per_atom": 10, "cohesive_energy_eV_per_atom": 4.78, "band_gap_eV": 3.21, "gap_is_direct": true, "least_direct_gap_eV": 3.21, "density_g_per_cm3": 5.96, "volume_Å3_per_atom": 9.51, "magnetic_order": "none", "dimensions_of_bonding": 3, "is_polar": true, "nearest_neighbours_Å": {"O–H": 0.98, "Ga–O": 1.88}, "neighbours": {"Ga1": "4 O (3 at 1.88 and 1 at 1.89 Å) [GaO₄, with angles of 102 and 116°]", "Ga2": "6 O (3 at 1.93 and 3 at 2.11 Å) [GaO₆ octahedron, angles 78 to 100°]", "Ga3": "6 O at 1.91 to 2.03 Å [GaO₆ octahedron, angles 81 to 98°]", "O1": "1 H at 0.98 Å and 3 Ga at 2.01 Å", "O2": "4 Ga (1 at 1.89 and 3 at 1.97 Å)", "O3": "3 Ga (2 at 1.91 and 1 at 1.93 Å)", "O4": "4 Ga (1 at 1.88, 2 at 2.03 and 1 at 2.11 Å)", "H": "1 O at 0.98 Å, facing 3 O at 2.25 Å (O–H···O 132°)"}, "shortest_distances_of_other_pairs_Å": {"Ga–Ga": 2.9}, "lowest_mixture_of_other_formulas": [{"formula": "Ga2O3", "space_group": "C2/m", "share_of_atoms": 0.714, "formation_energy_eV_per_atom": -2.087, "structure_is_from": "the Materials Project"}, {"formula": "GaO(OH)", "space_group": "Pnma", "share_of_atoms": 0.286, "formation_energy_eV_per_atom": -1.723, "structure_is_from": "the Materials Project"}], "energy_above_that_mixture_meV_per_atom": 10}, "notes_on_the_results": {"notes": ["Through its 4 O, Ga1 shares corners with 12 Ga (Ga–O–Ga 117 to 124°). Through its 6 O, Ga2 shares edges with 3 Ga, and corners with 9 Ga (Ga–O–Ga 124 to 128°). Through its 6 O, Ga3 shares edges with 5 Ga, and corners with 5 Ga (Ga–O–Ga 117 to 128°).", "The relaxed crystal is itself among the listed phases, one built by analogy.", "No moments survive from a start with parallel spins.", "The band gap is direct, at Γ."]}, "run_times": {"relaxation_and_ground_state": ["The learned potential PET-MAD, first guess at the structure, which DFT may not use (28 atoms): 14 s on 4 vCPUs (AMD EPYC).", "r²SCAN single point, 2 runs (28 atoms): 25 s (48 k-points, spin-polarised) and 30 s (196 k-points) on 4 vCPUs (AMD EPYC).", "r²SCAN relaxation (28 atoms, 48 k-points, 5 steps): 11 s on 16 vCPUs (AMD EPYC).", "r²SCAN single point with band energies (28 atoms, 48 k-points, bands at 48 k-points): 14 s on 16 vCPUs (AMD EPYC).", "r²SCAN single point with band energies (28 atoms, 48 k-points, bands at 3 k-points): 14 s on 4 vCPUs (AMD EPYC).", "Together these used 12 vCPU-minutes."]}}